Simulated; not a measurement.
{"formula": "BaGe2As2", "space_group": "P4_2mc", "property": "point defect", "of": {"defect": "interstitial H"}, "method": {"name": "r²SCAN+rVV10 supercell at one k-point, searched from several starting structures in PBEsol, corrected for its size, and set against HSE06's band edges", "program": "VASP 6.6.1, with our DFT code for the band edges and the permittivity, and pydefect 0.10.1 for the correction", "known_error": "Hydrogen's levels were 0.07 eV from measured ones on average in eight semiconductors; formation energies were 0.5 eV off for Schottky and Frenkel pairs, nearly all in halides, and a like calculation of neutral oxygen vacancies was 0.8 eV off."}, "notes": ["Charges from +3 to −1 were calculated, in a supercell of 60 atoms whose images lie 11.1 Å apart. There, at one mean-value k-point, away from Γ, VASP relaxed 16 defect structures with PBEsol, and then, with r²SCAN+rVV10, the best at each charge that the defect held. A relaxation stops, often at its first step in the second functional, once it is predicted to gain under 4 meV more in the first or 8 meV in the second, and that gain is counted. One that runs out of steps may have up to 50 meV left. The size correction (after Kumagai and Oba) uses a static permittivity of 17 to 21 by axis.", "H₂ is taken as no richer than at 1000 K and 1 bar, and all else is at 0 K.", "Only its likeliest places were calculated, so a lower one may have been missed. Only the nearest neighbours are listed, so longer bonds may be left out."], "caution": "The crystal's structure or ground state is in some doubt; see the notes after the results.", "structure": {"cell": {"a": 7.815, "c": 8.663}, "sites": [["Ba", "2a", 0, 0, 0], ["Ba", "2c", 0, 0.5, 0.023], ["Ge", "4e", 0.1633, 0.5, 0.6076], ["Ge", "4e", 0.3346, 0.5, 0.3673], ["As", "8f", 0.2307, 0.2457, 0.7555]], "relaxed_in": "r²SCAN+rVV10", "starting_structure": "a measured one from the Crystallography Open Database"}, "values": {"host_band_gap_eV": 0.7, "stable_charges": [1, -1], "transition_levels": [{"charges": "+1/-1", "above_valence_band_eV": 0.41, "below_conduction_band_eV": 0.28}], "formation_energy_with_fermi_level_at_valence_band_top_eV": {"+1": 1.17, "-1": 2.0}, "formation_energy_with_fermi_level_in_mid_gap_eV": 1.52, "growth_for_these_energies": {"favours_the_defect": "most", "chemical_potentials_from_elements_at_0_K_eV": {"H": -0.71}, "in_equilibrium_with": ["H₂ gas at 1000 K and 1 bar"]}}, "ground_state": {"method": "r²SCAN+rVV10", "program": "our DFT code", "energy_above_hull_meV_per_atom": 0, "magnetic_order": "none"}, "notes_on_the_results": {"notes": ["Aligned by the mean electrostatic potential, HSE06's valence-band top lies 0.15 eV below r²SCAN+rVV10's, and its conduction-band bottom 0.23 eV above r²SCAN+rVV10's, whose gap is 0.32 eV with the supercell's settings. Unless it is said below, a deep level stays put while those edges move, so its depth changes by that edge's shift.", "The level (+1/−1) takes more than one electron at once (negative U), and there the charge 0 lies 0.27 eV higher by a hydrogen-like estimate.", "At a charge of +1, it has 1 As at 1.55 Å. At a charge of −1, it has 1 Ge at 1.61 Å, and one Ge atom has moved 0.8 Å towards it.", "The remaining notes are on the crystal's structure and ground state.", "In r²SCAN+rVV10, a gap as narrow as this crystal's is often half the real one, or less."]}, "run_times": {"this_property": ["Our DFT code, r²SCAN single point, 2 runs (20 atoms): 18 s (3×3×3 k-mesh) and 43 s (5×5×5 k-mesh) on 4 vCPUs (AMD EPYC).", "Our DFT code, r²SCAN single point with band energies, 2 runs (20 atoms, 48 k-points): 18 s (bands at 16 k-points) and 30 s (bands at 46 k-points) on 16 vCPUs (AMD EPYC).", "Our DFT code, r²SCAN single point with band energies (20 atoms, 32 k-points, bands at 4 k-points): 26 s on 4 vCPUs (AMD EPYC).", "Our DFT code, HSE06 single point with band energies (20 atoms, 32 k-points, bands at 1 k-point): 2.2 min on 32 vCPUs (AMD EPYC).", "Our DFT code, r²SCAN DFPT Γ-point phonons, permittivity and Born charges with their ground state (20 atoms, 5×5×5 k-mesh, further k-points of its own for the field's response): 7.5 min on 16 vCPUs (AMD EPYC).", "pydefect, finite-size charge corrections, 16 runs: 2 to 3 s each on 4 vCPUs, summing to 33 s.", "Its runs, timed or not, include those on the perfect crystal, and any on an element, but not those behind its hull of competing phases."]}}